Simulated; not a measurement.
{"property": "adsorption energy", "adsorbate": "CO2", "adsorbate_name": "carbon dioxide", "adsorbate_formula": "CO2", "surface": "α-cristobalite SiO₂(101) with 4.9 single silanols per nm²", "series": ["Adsorption of oxidants on α-cristobalite SiO₂(101) with 4.9 single silanols per nm², changing the oxidant", "Adsorption of CO2 on hydroxylated crystalline oxides, changing the oxide", "Adsorption of CO2 on hydroxylated SiO₂, changing its form and face", "Adsorption of CO2 on the metals, nitrides and oxides that meet in selective deposition, changing the surface", "Adsorption of CO2 on α-cristobalite SiO₂(101), changing how the surface is ended"], "definition": "The energy of the slab with one adsorbate, less those of the relaxed clean slab and the free adsorbate, so that a negative one means binding. It has no zero-point, thermal or spin–orbit term.", "method": "Plane-wave PAW DFT, with a dipole correction and Gaussian smearing of 0.01 eV, extrapolated to none. r²SCAN+rVV10 relaxed the slabs at a cutoff of 570 eV with the Γ point. rev-vdW-DF2, RPBE-D3, HSE06-D3 and ωB97M-V are self-consistent single points on those structures, at 510 eV (570 for ωB97M-V). D3 is the dftd3 library's, with zero damping for RPBE and Becke–Johnson damping for HSE06. The free adsorbate is in a box, at Γ. The DFT code's cutoffs are the middle of a smooth edge, and its single points have its search for lower electronic states. The slab's runs have no spin, and that with the adsorbate was tested for a magnetic state.", "slab": "The slab was cut from the bulk crystal, with two sheets of tetrahedra. Its lowest layers are held at the bulk's places, and their cut bonds are capped with H. Its top was annealed with the learned potential PET-MAD-S 1.6, and r²SCAN+rVV10 then chose among several forms. Its cell has 64 O, 32 Si and 16 H, and one adsorbate on one side, which is 0.61 per nm².", "search": "The learned potential PET-MAD with D3 proposed poses from 80 starts and 24 further moves. DFT took a few steps in 10 trials, and went on to relax 5. The search was for the whole molecule, and didn't look for its reactions, whose products may lie much lower. Starts were put in contact, so a barrier may lie between the gas and a structure here.", "known_errors": "Against 14 measured energies of small molecules on hydroxylated silica, r²SCAN+rVV10 failed our check. It missed them by 0.51 eV on average (95% of their mean), mostly binding too strongly, and changes between like cases by 0.30 eV (326%). The other methods' errors in the energies were 83% in rev-vdW-DF2, 78% in RPBE-D3, 101% in HSE06-D3 and 93% in ωB97M-V. All but one of those cases set a powder against the best site of a small patch of glass, which has deep hollows and strained Si. They leave out additions across a Si–O bond, by a rule made after the first results. On quartz, the one crystal, r²SCAN+rVV10's error was 5%. In 76 adsorptions of molecules on silicon and, less often, its oxide and nitride, mostly weak ones, the mean differences from our values corrected to CCSD(T) were 8% (0.05 eV) for r²SCAN+rVV10, 10% for rev-vdW-DF2, 12% for ωB97M-V, 15% for RPBE-D3 and 17% for HSE06-D3. In 70 random cases, two searches that were at least as thorough as this one differed by over 0.05 eV in five (by up to 1.2 eV, or about 50%), and in a sixth only one of them found a minimum with the molecule whole. So a lower structure is missed in a few per cent or more. In 25 cases, 1.3 to 2 times the area moved the energy by 0.02 eV on average (1%), and 0.19 at most. In 27 cases on nine crystalline faces, a slab half as thick again moved it by 0.01 eV on average (1%) and 0.08 at most, but on rutile TiO₂(110) the thickness moved it by up to 0.3 eV (12%).", "adsorption_energy_eV": {"r²SCAN+rVV10": -0.32, "rev-vdW-DF2": -0.24, "RPBE-D3": -0.21, "HSE06-D3": -0.3, "ωB97M-V": -0.32}, "agreement": "The 5 functionals agree on the sign. They span 0.11 eV, or 34% of r²SCAN+rVV10's value.", "in_r²SCAN+rVV10": {"geometry": {"about": "A bond here is a distance within 0.4 Å of the sum of two covalent radii, or 0.3 Å with H.", "binding": "No atom of it is within bonding distance of the surface. It accepts 1 hydrogen bond.", "hydrogen_bonds_ang": [{"surface O–H···O": 1.99}], "height_of_its_lowest_O_over_the_outermost_O_ang": 1.33, "its_most_changed_bonds_free_and_adsorbed_ang": {"C–O": [[1.16, 1.162], [1.16, 1.158]]}, "largest_move_in_the_slab_but_for_H_ang": {"O": 0.28}, "shortest_distance_to_its_periodic_images_ang": 10.73}, "parts_of_the_energy_eV": {"straining_the_slab": 0.08, "straining_the_adsorbate": 0.0, "joining_the_two_in_those_shapes": -0.4}, "rVV10's_term_within_the_whole_eV": -0.1, "bader_charges_e": {"net_on_the_adsorbate's_atoms": 0.0, "at_its_closest_bonds_before_and_after": {"surface H (which had bonds to 1 O)": [0.62, 0.64], "adsorbate O (which had bonds to 1 C)": [-1.17, -1.2]}}, "dipole_of_the_free_adsorbate_debye": 0.0, "shift_of_the_vacuum_level_on_adsorption_eV": -0.17, "vibrations": {"about": "Harmonic and unscaled. The slab is fixed. Modes against the surface are rough, and those under 100 cm⁻¹ aren't listed.", "free_per_cm": [2416, 1361, 668, 668], "adsorbed_per_cm": [2414, 1361, 662, 648, 124, 115], "change_of_zero_point_energy_on_adsorption_eV": 0.03}, "other_relaxed_structures": [{"binding": "No atom of it is within bonding distance of the surface. It accepts 1 hydrogen bond.", "energy_from_the_same_zero_eV": -0.28}, {"binding": "No atom of it is within bonding distance of the surface, and it has no ordinary hydrogen bond.", "energy_from_the_same_zero_eV": -0.27}, {"binding": "It has become CHO3 (with OH from the slab, bonded to the surface's Si). Within the slab 1 Si–O bond opened.", "energy_from_the_same_zero_eV": 0.0}], "structure": {"about": "In Å, from the slab's nearest atom, with z along the outward normal.", "cell_ang": [[12.857, 0.0, 0.0], [-2.052, 12.692, 0.0], [0.0, 0.0, 25.0]], "adsorbate": ["O 1.09 -1.32 1.01", "C 2.19 -1.25 1.41", "O 3.26 -1.18 1.85"], "nearest_atoms_of_the_slab": ["H 0.00 0.00 0.00", "H 3.88 0.64 0.24", "O 3.35 -2.79 -0.60", "H 4.26 -2.70 -0.29", "O 3.08 0.86 -0.24", "O -0.45 0.51 -0.68", "O 0.26 -1.57 -2.20", "Si -0.60 -0.20 -2.14", "Si 0.15 -3.13 -2.60", "O 1.62 -3.75 -2.36"]}}, "orbital_levels_from_the_vacuum_eV": {"about": "A thin slab's edges differ from a thick crystal's, and may be those of either face. An empty level within 1.2 eV of the vacuum is left out.", "r²SCAN+rVV10": {"clean_slab_over_the_whole_zone": {"highest_filled": -8.31, "lowest_empty": -1.59}, "free_adsorbate": {"highest_filled": -9.39}, "with_the_adsorbate_on_the_mesh": {"highest_filled": -8.11, "lowest_empty": -1.43, "shares_of_those_on_the_adsorbate": [0.0, 0.04]}}, "HSE06": {"clean_slab_over_the_whole_zone": {"highest_filled": -9.17, "lowest_empty": -1.4}, "free_adsorbate": {"highest_filled": -10.29}, "with_the_adsorbate_on_the_mesh": {"highest_filled": -8.99, "lowest_empty": -1.27, "shares_of_those_on_the_adsorbate": [0.0, 0.08]}}}, "runs_below": "They are those on the slab with its adsorbate, and any that ran out of memory. The references' had like inputs, and are left out with their warnings. The first steps were stopped after six on purpose, which the DFT code can call a failure.", "run_times": ["search for poses with the learned potential PET-MAD-S 1.6.0 and D3 (115 atoms): 1,312 s on 16 vCPUs (AMD EPYC).", "r²SCAN+rVV10 first steps from several poses in the DFT code, 3 runs (115 atoms): 125 to 283 s each on 8 vCPUs (AMD EPYC).", "r²SCAN+rVV10 relaxation, 5 runs (115 atoms): 29 to 203 s each on 8 vCPUs (AMD EPYC).", "r²SCAN+rVV10 forces at displaced structures, for vibrations, in the DFT code (115 atoms): 596 s on 8 vCPUs (AMD EPYC).", "r²SCAN+rVV10 single point, 4 runs (115 atoms): 104 to 201 s each on 8 vCPUs (AMD EPYC).", "rev-vdW-DF2 and RPBE single points (115 atoms): 45 s on 8 vCPUs (AMD EPYC).", "HSE06 single point (115 atoms): 23 s on one H200.", "ωB97M-V single point (115 atoms): 24 s on one H200."]}